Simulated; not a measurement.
{"formula": "LiV2O4", "space_group": "R-3m", "property": "magnetic moments under pressure", "method": {"name": "r²SCAN+U (U = 1 eV on V), from cells of slightly less and more volume with the shape and atoms relaxed, at 0 K", "program": "dft", "known_error": "In our tests of r²SCAN on three strongly magnetic metals, the net moment's fall with pressure was within 12% of the measured one in two of them, but three times too small in YFe₂, and in 29 crystals whose d ln m/d ln V was 1 or more, another meta-GGA found no magnetic order in half, and typically differed by a factor of two in the rest."}, "notes": ["The remaining notes are on the crystal's structure and ground state.", "r²SCAN+U can choose the wrong magnetic order, or give one to a crystal that really has none.", "With a U, an order of the d orbitals can distort a crystal far more than it really does."], "caution": "Some of these results are doubtful; see the notes after them.", "values": {"log_moment_slope_with_log_volume": 0.23, "hydrostatic_bulk_modulus_GPa": 144}, "structure": {"cell": {"a": 5.849, "c": 14.155}, "sites": [["Li", "6c", 0, 0, 0.3753], ["V", "3a", 0, 0, 0], ["V", "9d", 0.5, 0, 0.5], ["O", "6c", 0, 0, 0.2394], ["O", "18h", 0.1523, 0.8477, 0.0872]], "relaxed_in": "r²SCAN+U (U = 1 eV on V)", "starting_structure": "a measured one from the Crystallography Open Database"}, "ground_state": {"method": "r²SCAN+U", "program": "dft", "energy_above_hull_meV_per_atom": 25, "magnetic_order": "ferromagnetic"}, "notes_on_the_results": {"notes": ["With 2% less and more volume (steps of 0.02 in ln V), and the shape and atoms relaxed, in the same magnetic order, the pressure changes by +3.00 and −2.74 GPa, which is a bulk modulus of 144 GPa. Each 1% of volume changes a by 0.36% and c by 0.29%.", "The integral of the spin density's size, which is 0.47 μB per atom, changes by −0.46% when squeezed and by +0.45% when stretched, so d ln m/d ln V is 0.23. The net moment doesn't change.", "Its elastic constants didn't settle whether the structure is mechanically stable, and these results are for it with its symmetry kept.", "The remaining notes are on the crystal's structure and ground state.", "The crystal's structure is within 0.1 Å of space group Fd-3m.", "The crystal's relaxation began in space group Fd-3m with 14 atoms in the primitive cell, and didn't keep that symmetry.", "The V ions lie on a symmetry axis and, by a rough count from the net moment, may have their d level partly filled, and no run started from a Jahn–Teller distortion that alternates from ion to ion. So r²SCAN+U could have missed a gap that needs such a distortion, or an order of the orbitals or charges.", "The crystal comes out as a metal with its U, which suits insulators: a U favours moments, and an order of charges or orbitals that would open a gap can be missed."]}, "run_times": {"this_property": ["r²SCAN+U relaxation in a fixed cell, 5 runs (14 atoms, 9×9×9 k-mesh, spin-polarised): from 17 s (1 step) to 42 s (2 steps) on 16 vCPUs (AMD EPYC), summing to 2.5 min."]}}